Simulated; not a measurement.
{"formula": "TiIr3Ga2", "space_group": "Cmmm", "property": "electric field gradients and quadrupole couplings", "method": {"name": "r²SCAN", "program": "dft", "known_error": "These runs use the DFT code's usual PAW data, as the ground state did."}, "notes": ["The gradients are for atoms at rest. Vzz is the tensor's principal value of largest size. A coupling is the size of eQVzz/h, for the isotope's tabulated quadrupole moment Q (Stone, IAEA, INDC(NDS)-0833, 2021). A site's number counts its element's sites in the structure's order.", "Spin–orbit coupling is left out, which can move the gradients at and beside Ir. In our tests it moved some heavy elements' by next to nothing, and Bi's in Bi₂Se₃ by over half.", "The gradients are those of the magnetic state, whose order, uneven filling of the orbitals or slight distortion can give a site a gradient or an asymmetry that the structure's symmetry forbids. Where it makes a site's atoms differ, the largest is given. An NQR line leaves out the hyperfine field of that order, which would split it."], "caution": "Some of these results are doubtful; see the notes after them.", "values": {"sites": {"Ti": {"Vzz_1e21_V_per_m2": 1.15, "asymmetry": 0.03, "isotope": "49Ti", "quadrupole_coupling_size_MHz": 6.86, "highest_NQR_line_MHz": 1.47}, "Ir1": {"Vzz_1e21_V_per_m2": -11.0, "asymmetry": 0.39, "Vzz_axis": "along c (towards a neighbouring Ir)", "isotope": "191Ir", "quadrupole_coupling_size_MHz": 216, "highest_NQR_line_MHz": 111}, "Ir2": {"Vzz_1e21_V_per_m2": -11.5, "asymmetry": 0.1, "Vzz_axis": "along c (towards a neighbouring Ir)", "isotope": "191Ir", "quadrupole_coupling_size_MHz": 227, "highest_NQR_line_MHz": 114}, "Ga1": {"Vzz_1e21_V_per_m2": 3.45, "asymmetry": 0.03, "isotope": "69Ga", "quadrupole_coupling_size_MHz": 14.3, "highest_NQR_line_MHz": 7.13}, "Ga2": {"Vzz_1e21_V_per_m2": -1.92, "asymmetry": 0.39, "isotope": "69Ga", "quadrupole_coupling_size_MHz": 7.92, "highest_NQR_line_MHz": 4.06}, "Ga3": {"Vzz_1e21_V_per_m2": -2.71, "asymmetry": 0.55, "isotope": "69Ga", "quadrupole_coupling_size_MHz": 11.2, "highest_NQR_line_MHz": 5.88}}}, "structure": {"cell": {"a": 4.415, "b": 13.248, "c": 5.85}, "sites": [["Ti", "4i", 0, 0.1633, 0], ["Ir", "4k", 0, 0, 0.2546], ["Ir", "8n", 0, 0.3323, 0.2503], ["Ga", "2b", 0.5, 0, 0], ["Ga", "2c", 0.5, 0, 0.5], ["Ga", "4j", 0, 0.168, 0.5]], "relaxed_in": "r²SCAN", "starting_structure": "a calculated one from the Alexandria database"}, "ground_state": {"method": "r²SCAN", "program": "dft", "energy_above_hull_meV_per_atom": 89, "magnetic_order": "ferromagnetic", "kind_of_order_is_decided_in_this_method": false}, "notes_on_the_results": {"notes": ["By Löwdin's projections in the DFT code, Ir1's d orbitals hold 8.10 electrons, and dxy + dx²−y² − (dxz + dyz)/2 − dz² is +0.03, with z along the axis of Vzz; Ir2's d orbitals hold 8.08 electrons, and dxy + dx²−y² − (dxz + dyz)/2 − dz² is +0.03, with z along the axis of Vzz. These counts move charge from anions to cations, so they compare only between sites with like neighbours, and to about 0.03 electron. A positive imbalance makes Vzz more positive, but uneven p orbitals, which aren't counted, often outweigh it.", "The gradient at Ir1 and Ir2 is less sure than the known error says.", "At Ti, Ga1, Ga2 and Ga3, a coarser mesh of k-points may change the gradient by up to a quarter, or by 0.04 × 10²¹ V/m² where it is small.", "The remaining notes are on the crystal's structure and ground state.", "The magnetic order is undecided, since the lowest states are too close to rank with confidence. DFT often gives a metal weak moments that the real one lacks, so this one's may not be real.", "Spin–orbit coupling takes the ground state's density of states at the Fermi level from 0.35 to 0.55 per eV per atom. So large a change may come from a sharp peak, and is then unreliable.", "Spin–orbit coupling takes the ground state's largest spin moment from 0.28 to 0.17 μB."]}, "run_times": {"this_property": ["r²SCAN single point with electric field gradients (12 atoms, 1,050 k-points, spin-polarised): 3.8 min on 16 vCPUs (Intel Xeon).", "r²SCAN single point with electric field gradients on a coarser k-mesh as a check (12 atoms, 540 k-points, spin-polarised): 96 s on 4 vCPUs (Intel Xeon).", "r²SCAN single point (12 atoms, 576 k-points, spin-polarised): 77 s on 16 vCPUs (Intel Xeon).", "Together these used 88 vCPU-minutes."]}}